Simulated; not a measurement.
{"formula": "NdScO3", "space_group": "Pnma", "property": "relaxed structure and ground state", "method": {"name": "PBEsol", "program": "VASP 6.6.1", "in_general": "The crystal is relaxed with density functional theory in VASP, a plane-wave PAW code, using PBEsol, a GGA functional, with spin. DFT starts from a learned potential's guess (PET-MAD or PET-OMat) where that lies near the starting structure, and from the starting structure too where the guess goes far. A few collinear magnetic orders are tried wherever a moment survives, and the relaxation keeps the starting symmetry unless such an order lowers it. All this is at 0 K, for perfectly ordered crystals, without zero-point energy, spin–orbit coupling, a Hubbard U or long-range dispersion forces. VASP gives the energies, forces and stresses, and our own optimiser moves the atoms and the cell, with the stress corrected for the finite cutoff.", "caveats": ["Holding 4f in the core can leave false steps in formation energy against La and Lu, which keep it in the valence. We haven't measured them in PBEsol. A frozen 4f shell overstates the lanthanides' contraction. In our r²SCAN tests against measured cells, insulators' volumes were typically 2% too large with Pr or Nd and 1 to 2% too small with Dy to Tm, against 0.5% too large with Y, La or Lu.", "Our PAW files hold the 4f electrons of Nd in the core, as those of a trivalent ion, so its 4f moments and levels are left out unless a method treats that shell by name."]}, "notes": ["Nd is calculated as trivalent, with its 4f electrons held in the core, so their moment and levels are left out.", "Holding 4f in the core can leave false steps in formation energy against La and Lu, which keep it in the valence. We haven't measured them in PBEsol. A frozen 4f shell overstates the lanthanides' contraction. In our r²SCAN tests against measured cells, insulators' volumes were typically 2% too large with Pr or Nd and 1 to 2% too small with Dy to Tm, against 0.5% too large with Y, La or Lu."], "structure": {"cell": {"a": 5.767, "b": 7.97, "c": 5.544}, "sites": [["Nd", "4c", 0.057, 0.25, 0.4838], ["Sc", "4a", 0, 0, 0], ["O", "4c", 0.4594, 0.25, 0.6097], ["O", "8d", 0.2004, 0.5581, 0.6993]], "relaxed_in": "PBEsol", "starting_structure": "a measured one from the Crystallography Open Database", "before_relaxation": {"space_group": "Pnma", "cell": {"a": 5.777, "b": 8.007, "c": 5.581}, "sites": [["Nd", "4c", 0.0526, 0.25, 0.4872], ["Sc", "4a", 0, 0, 0], ["O", "4c", 0.4573, 0.25, 0.6056], ["O", "8d", 0.1961, 0.5573, 0.6983]]}}, "values": {"volume_Å3_per_atom": 12.74, "density_g_per_cm3": 6.18, "formation_energy_eV_per_atom": -3.572, "band_gap_eV": 4.36, "least_direct_gap_eV": 4.36, "magnetic_order_without_4f_moments": "none"}, "measured": ["Measured at an unlisted temperature: a = 5.777 Å, b = 8.007 Å and c = 5.581 Å (Liferovich and Mitchell, Journal of Solid State Chemistry 177, 2188, 2004; COD 1532827). The relaxed volume is 1.3% smaller. In the measured cell, the relaxed fractional coordinates put every atom within 0.04 Å of its measured place."], "notes_on_the_results": {"notes": ["Relaxed NdScO₃: space group Pnma, 20 atoms in the primitive cell, 12.74 Å³ per atom, 6.18 g/cm³", "Neighbours: Nd has 8 O at 2.32 to 2.85 Å [1 more O at 3.34 Å]. Sc has 6 O (2 at 2.08 and 4 at 2.10 Å) [ScO₆ octahedron]. O1 has 2 Sc at 2.10 Å (144° apart) and 2 Nd at 2.32 and 2.42 Å. O2 has 2 Sc at 2.08 and 2.10 Å (146° apart) and 3 Nd (1 at 2.36, 1 at 2.60 and 1 at 2.85 Å). The shortest Nd–Sc distance is 3.24 Å, Nd–Nd 3.88 Å and Sc–Sc 3.99 Å.", "Formation energy: −3.572 eV per atom, from double hcp Nd (space group P6_3/mmc), hcp Sc (space group P6_3/mmc) and O₂ molecules.", "Magnetism: no moments survive from a start with parallel spins. Nd's 4f moment is left out, since its 4f electrons are held in the core.", "Band gap (PBEsol): 4.36 eV, direct, at Γ."]}, "run_times": {"this_calculation": ["The learned potential PET-OMat, first guess at the structure, which DFT may not use (20 atoms): 8 s on 4 vCPUs (AMD EPYC).", "VASP, PBEsol single point, 2 runs (20 atoms): 48 s (24 k-points, spin-polarised, light settings) and 55 s (90 k-points) on 32 vCPUs (AMD EPYC).", "The learned potential PET-OMat, finite-difference Hessian to precondition DFT's relaxation (20 atoms): 12 s on 4 vCPUs (AMD EPYC).", "VASP, PBEsol relaxation (20 atoms, 24 k-points, 3 steps): 2.0 min on 32 vCPUs (AMD EPYC).", "VASP, PBEsol single point with band energies (20 atoms, 36 k-points, bands at 85 k-points): 2.9 min on 32 vCPUs (Intel Xeon).", "Together these used 3.5 vCPU-hours."]}}